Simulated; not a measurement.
{"formula": "CuSe2O5", "space_group": "C2/c", "property": "infrared spectrum", "method": {"name": "r²SCAN+rVV10, from the harmonic vibrations at Γ and the Born charges, with those charges from Berry phases, and with the electronic permittivity in HSE06", "program": "dft", "known_error": "In our tests of r²SCAN on 200 measured infrared and Raman lines of 41 crystals, half of the frequencies were within 1.6% and nine in ten within 7%, soft ones worst, but no intensity was compared with a measurement; none of those tests was on a magnet."}, "notes": ["In our tests HSE06's electronic permittivity was 5% below the measured one in MnO, and 7 to 25% below PBEsol+U's in four oxides.", "By symmetry, the optical modes are 10Ag + 11Bg, seen in Raman spectra alone; and 12Au + 12Bu, seen in infrared spectra alone.", "The lines are at their harmonic, transverse frequencies. Stability away from Γ wasn't calculated. Intensities are areas, averaged over directions and for a mole of the formula as it's written. A relative one has the largest as 100, and is null where symmetry forbids the line. Brackets give the direction of the field that is absorbed. Only the main shares of the kinetic energy are given. A line with no motion named may still stretch bonds.", "The remaining notes are on the crystal's structure and ground state.", "Without a U, the gap in r²SCAN+rVV10 of a compound with moments on an open d shell can be several times too narrow.", "r²SCAN+rVV10 can choose the wrong magnetic order, or give one to a crystal that really has none."], "values": {"infrared_active_lines": 24, "strongest_line_cm-1": 745, "its_intensity_km_per_mol": 1810, "total_intensity_km_per_mol": 4045, "highest_polar_longitudinal_frequency_cm-1": 892, "lines": [{"frequency_cm-1": 61, "symmetry": "Bu (⊥ b)", "relative_intensity": 0, "raman_active": false, "kinetic_energy": "Cu 53%, O 36%"}, {"frequency_cm-1": 80, "symmetry": "Ag", "relative_intensity": null, "raman_active": true, "kinetic_energy": "O 79%, Se 21%"}, {"frequency_cm-1": 90, "symmetry": "Au (∥ b)", "relative_intensity": 0, "raman_active": false, "kinetic_energy": "Se 40%, Cu 34%, O 26%", "motion": "turns Se₂O₅ groups"}, {"frequency_cm-1": 96, "symmetry": "Bg", "relative_intensity": null, "raman_active": true, "kinetic_energy": "Se 80%, O 20%", "motion": "shifts Se₂O₅ groups"}, {"frequency_cm-1": 118, "symmetry": "Au (∥ b)", "relative_intensity": 2, "raman_active": false, "kinetic_energy": "Cu 92%"}, {"frequency_cm-1": 124, "symmetry": "Bu (⊥ b)", "relative_intensity": 3, "raman_active": false, "kinetic_energy": "Se 67%, Cu 20%", "motion": "turns Se₂O₅ groups"}, {"frequency_cm-1": 126, "symmetry": "Bg", "relative_intensity": null, "raman_active": true, "kinetic_energy": "Se 51%, O 49%", "motion": "shifts Se₂O₅ groups"}, {"frequency_cm-1": 133, "symmetry": "Au (∥ b)", "relative_intensity": 0, "raman_active": false, "kinetic_energy": "O 60%, Cu 25%", "motion": "bends Se₂O₅ groups"}, {"frequency_cm-1": 154, "symmetry": "Ag", "relative_intensity": null, "raman_active": true, "kinetic_energy": "Se 62%, O 38%"}, {"frequency_cm-1": 159, "symmetry": "Bu (⊥ b)", "relative_intensity": 5, "raman_active": false, "kinetic_energy": "O 50%, Cu 48%"}, {"frequency_cm-1": 164, "symmetry": "Bg", "relative_intensity": null, "raman_active": true, "kinetic_energy": "Se 66%, O 34%", "motion": "turns Se₂O₅ groups"}, {"frequency_cm-1": 173, "symmetry": "Ag", "relative_intensity": null, "raman_active": true, "kinetic_energy": "Se 60%, O 40%"}, {"frequency_cm-1": 184, "symmetry": "Bg", "relative_intensity": null, "raman_active": true, "kinetic_energy": "O 88%", "motion": "turns Se₂O₅ groups"}, {"frequency_cm-1": 190, "symmetry": "Au (∥ b)", "relative_intensity": 2, "raman_active": false, "kinetic_energy": "O 39%, Cu 32%, Se 28%", "motion": "bends Se₂O₅ groups"}, {"frequency_cm-1": 214, "symmetry": "Bu (⊥ b)", "relative_intensity": 3, "raman_active": false, "kinetic_energy": "O 60%, Cu 40%"}, {"frequency_cm-1": 255, "symmetry": "Ag", "relative_intensity": null, "raman_active": true, "kinetic_energy": "Se 79%, O 21%", "motion": "bends Se₂O₅ groups"}, {"frequency_cm-1": 260, "symmetry": "Bu (⊥ b)", "relative_intensity": 5, "raman_active": false, "kinetic_energy": "Se 52%, O 26%, Cu 22%"}, {"frequency_cm-1": 276, "symmetry": "Au (∥ b)", "relative_intensity": 0, "raman_active": false, "kinetic_energy": "O 75%, Se 24%", "motion": "bends Se₂O₅ groups"}, {"frequency_cm-1": 296, "symmetry": "Ag", "relative_intensity": null, "raman_active": true, "kinetic_energy": "O 98%", "motion": "bends Se₂O₅ groups"}, {"frequency_cm-1": 302, "symmetry": "Bg", "relative_intensity": null, "raman_active": true, "kinetic_energy": "O 85%, Se 15%", "motion": "bends Se₂O₅ groups"}, {"frequency_cm-1": 316, "symmetry": "Au (∥ b)", "relative_intensity": 7, "raman_active": false, "kinetic_energy": "Se 50%, Cu 36%"}, {"frequency_cm-1": 329, "symmetry": "Bu (⊥ b)", "relative_intensity": 5, "raman_active": false, "kinetic_energy": "O 55%, Cu 27%, Se 18%", "motion": "bends Se₂O₅ groups"}, {"frequency_cm-1": 334, "symmetry": "Bg", "relative_intensity": null, "raman_active": true, "kinetic_energy": "O 75%, Se 25%", "motion": "bends Se₂O₅ groups"}, {"frequency_cm-1": 342, "symmetry": "Au (∥ b)", "relative_intensity": 3, "raman_active": false, "kinetic_energy": "O 64%, Se 23%", "motion": "bends Se₂O₅ groups"}, {"frequency_cm-1": 353, "symmetry": "Bu (⊥ b)", "relative_intensity": 12, "raman_active": false, "kinetic_energy": "O 72%, Cu 17%", "motion": "bends Se₂O₅ groups"}, {"frequency_cm-1": 372, "symmetry": "Ag", "relative_intensity": null, "raman_active": true, "kinetic_energy": "O 82%, Se 18%", "motion": "bends Se₂O₅ groups"}, {"frequency_cm-1": 393, "symmetry": "Bg", "relative_intensity": null, "raman_active": true, "kinetic_energy": "O 89%", "motion": "bends Se₂O₅ groups"}, {"frequency_cm-1": 405, "symmetry": "Bu (⊥ b)", "relative_intensity": 2, "raman_active": false, "kinetic_energy": "O 88%", "motion": "bends Se₂O₅ groups"}, {"frequency_cm-1": 417, "symmetry": "Bg", "relative_intensity": null, "raman_active": true, "kinetic_energy": "O 100%", "motion": "bends Se₂O₅ groups"}, {"frequency_cm-1": 418, "symmetry": "Au (∥ b)", "relative_intensity": 0, "raman_active": false, "kinetic_energy": "O 60%, Cu 34%", "motion": "stretches Cu–O"}, {"frequency_cm-1": 428, "symmetry": "Au (∥ b)", "relative_intensity": 0, "raman_active": false, "kinetic_energy": "O 68%, Se 21%"}, {"frequency_cm-1": 432, "symmetry": "Ag", "relative_intensity": null, "raman_active": true, "kinetic_energy": "O 76%, Se 24%", "motion": "stretches Se–O symmetrically"}, {"frequency_cm-1": 455, "symmetry": "Bu (⊥ b)", "relative_intensity": 6, "raman_active": false, "kinetic_energy": "O 81%, Cu 18%", "motion": "bends Se₂O₅ groups"}, {"frequency_cm-1": 497, "symmetry": "Bu (⊥ b)", "relative_intensity": 37, "raman_active": false, "kinetic_energy": "O 92%", "motion": "stretches Se–O antisymmetrically"}, {"frequency_cm-1": 507, "symmetry": "Au (∥ b)", "relative_intensity": 7, "raman_active": false, "kinetic_energy": "O 93%", "motion": "bends Se₂O₅ groups"}, {"frequency_cm-1": 508, "symmetry": "Bg", "relative_intensity": null, "raman_active": true, "kinetic_energy": "O 88%", "motion": "stretches Se–O antisymmetrically"}, {"frequency_cm-1": 510, "symmetry": "Ag", "relative_intensity": null, "raman_active": true, "kinetic_energy": "O 94%", "motion": "bends Se₂O₅ groups"}, {"frequency_cm-1": 734, "symmetry": "Ag", "relative_intensity": null, "raman_active": true, "kinetic_energy": "O 82%, Se 18%", "motion": "stretches Se–O antisymmetrically"}, {"frequency_cm-1": 745, "symmetry": "Bu (⊥ b)", "relative_intensity": 100, "raman_active": false, "kinetic_energy": "O 83%, Se 17%", "motion": "stretches Se–O antisymmetrically"}, {"frequency_cm-1": 796, "symmetry": "Au (∥ b)", "relative_intensity": 0, "raman_active": false, "kinetic_energy": "O 83%, Se 17%", "motion": "stretches Se–O antisymmetrically"}, {"frequency_cm-1": 805, "symmetry": "Bg", "relative_intensity": null, "raman_active": true, "kinetic_energy": "O 88%", "motion": "stretches Se–O"}, {"frequency_cm-1": 846, "symmetry": "Bu (⊥ b)", "relative_intensity": 5, "raman_active": false, "kinetic_energy": "O 90%", "motion": "stretches Se–O symmetrically"}, {"frequency_cm-1": 849, "symmetry": "Au (∥ b)", "relative_intensity": 21, "raman_active": false, "kinetic_energy": "O 88%", "motion": "stretches Se–O symmetrically"}, {"frequency_cm-1": 849, "symmetry": "Ag", "relative_intensity": null, "raman_active": true, "kinetic_energy": "O 91%", "motion": "stretches Se–O symmetrically"}, {"frequency_cm-1": 856, "symmetry": "Bg", "relative_intensity": null, "raman_active": true, "kinetic_energy": "O 85%", "motion": "stretches Se–O"}]}, "structure": {"cell": {"a": 12.251, "b": 4.916, "c": 7.763, "beta": 112.13}, "sites": [["Cu", "4a", 0, 0, 0], ["Se", "8f", 0.1417, 0.4395, 0.3323], ["O", "4e", 0, 0.6198, 0.25], ["O", "8f", 0.1261, 0.2307, 0.1549], ["O", "8f", 0.1268, 0.2298, 0.4937]], "relaxed_in": "r²SCAN+rVV10", "starting_structure": "a measured one from the Crystallography Open Database"}, "ground_state": {"method": "r²SCAN+rVV10", "program": "dft", "energy_above_hull_meV_per_atom": 0, "magnetic_order": "antiferromagnetic"}, "notes_on_the_results": {"notes": ["The Born charges, as means over directions and each element's atoms, are 1.95 for Cu, 2.99 for Se and −1.59 for O."]}, "run_times": {"this_property": ["r²SCAN+rVV10 finite-difference Γ-point phonons with their ground state (32 atoms, 36 k-points, spin-polarised): 2.1 h on 16 vCPUs (AMD EPYC).", "r²SCAN+rVV10 single point with Berry-phase polarisation, 25 runs (32 atoms, 72 k-points, spin-polarised): 3.4 to 7.1 min each on 16 vCPUs, summing to 2.3 h.", "HSE06 single point (32 atoms, 12 k-points, spin-polarised): 50 s on 16 vCPUs (AMD EPYC).", "HSE06 DFPT permittivity and Born charges with their ground state (32 atoms, 12 k-points, spin-polarised): 18 min on 32 vCPUs (AMD EPYC).", "Together these used 80 vCPU-hours."]}}